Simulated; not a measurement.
{"formula": "CO2", "space_group": "P4_2/mnm", "property": "band gap under pressure", "method": {"name": "r²SCAN+rVV10, from cells of slightly less and more volume with the shape and atoms relaxed, at 0 K", "program": "dft", "known_error": "In our tests of r²SCAN on nine mostly stiff crystals without moments, the gap's dE/d ln V was on average 1.0 eV from the measured one and its dE/dP 7 meV per GPa, though a soft crystal's error per GPa can be many times that."}, "notes": ["Its molecules, chains or layers are only weakly bound to one another, so the modulus, and any slope per GPa, is rough.", "The remaining notes are on the crystal's structure and ground state.", "In a crystal of molecules, the gap in r²SCAN+rVV10 was typically 35 to 45% narrower than by G₀W₀ in our tests."], "caution": "Some of these results are doubtful; see the notes after them.", "structure": {"cell": {"a": 4.193, "c": 4.604}, "sites": [["C", "2a", 0, 0, 0], ["O", "4f", 0.1957, 0.1957, 0]], "relaxed_in": "r²SCAN+rVV10", "starting_structure": "a calculated one from the Materials Project"}, "values": {"gap_slope_with_pressure_meV_per_GPa": 20.6, "gap_slope_with_log_volume_eV": -0.22, "least_direct_gap_slope_with_log_volume_eV": -1.67, "hydrostatic_bulk_modulus_GPa": 10.9}, "measured": ["Measured on CO2 (Pa-3): bulk modulus 6.35 GPa (150 K, adiabatic).", "Measured on CO2 (Pa-3): bulk modulus 8 GPa (from measured speeds of sound)."], "ground_state": {"method": "r²SCAN+rVV10", "program": "dft", "energy_above_hull_meV_per_atom": 9, "band_gap_eV": 7.19, "magnetic_order": "none"}, "notes_on_the_results": {"notes": ["With 2% less and more volume (steps of 0.02 in ln V), and the shape and atoms relaxed, the pressure changes by +0.24 and −0.20 GPa, which is a bulk modulus of 10.9 GPa. Each 1% of volume changes a by 0.42% and c by 0.16%.", "The r²SCAN+rVV10 gap changes by +5 meV when squeezed and by −4 meV when stretched, so dE/d ln V is −0.22 eV and dE/dP is 20.6 meV per GPa.", "The least direct gap changes by +34 meV when squeezed and by −32 meV when stretched, so its dE/d ln V is −1.67 eV and its dE/dP is 153.2 meV per GPa.", "A slope of under 1 eV in the volume is within the method's error, so even its sign is unsure.", "The remaining notes are on the crystal's structure and ground state.", "The crystal lies 9 meV per atom above another structure of this formula, a measured one (COD 9007643) in space group Pa-3."]}, "run_times": {"this_property": ["r²SCAN+rVV10 relaxation in a fixed cell, 7 runs (6 atoms, 490 k-points): from 7 s (1 step) to 9 s (3 steps) on 4 vCPUs (Intel Xeon), summing to 55 s.", "r²SCAN+rVV10 single point with band energies, 3 runs (6 atoms, 108 k-points): from 4 s (bands at 54 k-points) to 5 s (bands at 46 k-points) on 4 vCPUs (Intel Xeon), summing to 14 s.", "Together these used 4.6 vCPU-minutes."]}}